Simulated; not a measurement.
{"formula": "Sc10Ga3Te3", "space_group": "P-62m", "property": "magnetic ground state among collinear orders", "method": {"name": "r²SCAN", "program": "dft", "known_error": "On metals with no moment on V to Ni or in an f shell in our tests, it told rightly whether a magnet has a net moment or is an antiferromagnet in 4 of 7, gave moments to 7 of 18 that have no magnetic order, and made weak magnets' moments several times too large. Its competing phases and elements may have used any of our builds. Put on one zero, their energies agreed within 0.13 meV per atom in nine of ten, but about one magnetic run in fifty ended in another state."}, "notes": ["The moments are spins alone, and a site's is that within a sphere whose radius is about 0.4 of its atom's shortest bond.", "A label such as Sc3 counts that element's sites, in the structure's order.", "The values with spin–orbit coupling rest on a further run, with no atom moved and the spins started along c. All the others leave it out."], "caution": "Some of these results are doubtful; see the notes after them.", "structure": {"cell": {"a": 8.238, "c": 5.899}, "sites": [["Sc", "3f", 0.2395, 0, 0], ["Sc", "3g", 0.7592, 0, 0.5], ["Sc", "4h", "1/3", "2/3", 0.2405], ["Ga", "3f", 0.6126, 0, 0], ["Te", "3g", 0.393, 0, 0.5]], "relaxed_in": "r²SCAN", "starting_structure": "a calculated one from the Alexandria database"}, "values": {"magnetic_order": "antiferromagnetic", "kind_of_order_is_decided_in_this_method": true, "net_moment_μB_per_formula_unit": 0.0, "site_moments_μB": {"Sc3": [0.18, -0.18]}, "with_spin_orbit": {"sizes_of_spin_moments_μB": {"Sc": {"from": 0.0, "to": 0.21}}}, "without_it_on_the_same_k_points": {"sizes_of_spin_moments_μB": {"Sc": {"from": 0.0, "to": 0.21}}}, "list_of_orders": [{"order": "the ground state's order (spins opposed in all of the Sc3–Sc3 pairs at 4.76 Å and all at 5.66 Å)", "energy_meV_per_magnetic_atom": -5.1}, {"order": "spins opposed in 1/3 of the Sc3–Sc3 pairs at 4.76 Å and 1/3 at 5.66 Å", "energy_meV_per_magnetic_atom": -2.4}, {"order": "spins opposed in 2/3 of the Sc3–Sc3 pairs at 4.76 Å and 2/3 at 5.66 Å", "energy_meV_per_magnetic_atom": -2.2}, {"order": "parallel spins", "energy_meV_per_magnetic_atom": 0}]}, "ground_state": {"method": "r²SCAN", "program": "dft", "energy_above_hull_meV_per_atom": 25}, "notes_on_the_results": {"notes": ["By their coarse meshes of k-points, the list's energies can be several meV off.", "Spins are parallel out to 3.06 Å, and opposed in all of the Sc3–Sc3 pairs at 4.76 Å and in all at 5.54 Å. The spins form alternating (100) layers, 2.4 to 4.8 Å apart. The pairs that Te bridges at over 140° are Sc–Te–Sc at 5.66 Å (145°), all opposed. DFT often gives a metal weak moments that the real one lacks, so this one's may not be real.", "This is the lowest state found from 18 collinear starts. The list's distances and energies, per magnetic atom, are from rougher runs with fewer k-points, on the structure relaxed from parallel spins. With the full k-points, and relaxed only where that promised a gain, this state lies 4.4 meV per magnetic atom below parallel spins. Relaxing this order promised next to no gain, so its structure is the one to which the parallel start relaxed. The list leaves out the state without moments, which lies at +3.4. The atoms that count as magnetic here are 2/5 of the Sc."]}}